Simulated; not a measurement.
{"formula": "Ba3LaY2Cu6O14", "space_group": "Fmm2", "property": "Bader charges", "method": {"name": "r²SCAN, with Bader's analysis of the density", "program": "our DFT code", "known_error": "In our tests on over 100 crystals, our DFT code's and VASP's mean charges of an element differed by 0.01 e in the median, and by about 0.3 e at most, in perchlorates, where our DFT code's match a calculation with all the electrons."}, "notes": ["Sites are numbered by element in the order of the structure's list, and are given only where an element's atoms differ by 0.05 e or more.", "A Bader charge is not an oxidation state: in a salt it's usually smaller, and in an alloy it also counts how the atoms share the space.", "Our own script averages the atoms' charges, and gives any maximum of the density on a bond between two like atoms of a non-metal or metalloid to those atoms.", "Electrons between the atoms, as in an electride, count as an atom's unless the density has a maximum there.", "The remaining notes are on the crystal's structure and ground state.", "Without a U, r²SCAN can turn an insulating oxide or halide with moments into a metal.", "r²SCAN can give a metal moments that are too large, or that the real one lacks, and can choose the wrong order."], "values": {"mean_charges_e": {"Ba": 1.55, "La": 2.15, "Y": 2.23, "Cu": 1.08, "O": -1.26}, "charges_of_unlike_sites_e": {"Cu1": 1.02, "Cu2": 1.11, "Cu3": 1.1, "O1": -1.27, "O2": -1.25, "O3": -1.28, "O4": -1.29, "O5": -1.17, "O6": -1.3, "O7": -1.29}, "mean_basin_volumes_Å3": {"Ba": 21.9, "La": 18.6, "Y": 11.9, "Cu": 10.5, "O": 12.1}}, "structure": {"cell": {"a": 7.59, "b": 7.774, "c": 23.105}, "sites": [["Ba", "4a", 0, 0, 0], ["Ba", "4a", 0, 0, 0.1852], ["Ba", "4a", 0, 0, 0.5023], ["La", "4a", 0, 0, 0.6845], ["Y", "4a", 0, 0, 0.3444], ["Y", "4a", 0, 0, 0.8415], ["Cu", "8b", 0.25, 0.25, 0.0947], ["Cu", "8b", 0.25, 0.25, 0.2704], ["Cu", "8b", 0.25, 0.25, 0.4128], ["O", "8b", 0.25, 0.25, 0.0149], ["O", "8b", 0.25, 0.25, 0.1748], ["O", "8c", 0, 0.2186, 0.7725], ["O", "8c", 0, 0.2435, 0.3997], ["O", "8d", 0.2166, 0, 0.6004], ["O", "8d", 0.2693, 0, 0.7801], ["O", "8d", 0.2419, 0, 0.9045]], "relaxed_in": "r²SCAN", "starting_structure": "a calculated one from the Materials Project"}, "ground_state": {"method": "r²SCAN", "program": "our DFT code", "energy_above_hull_meV_per_atom": 13, "magnetic_order": "antiferromagnetic"}, "run_times": {"this_property": ["Our DFT code, r²SCAN single point with Bader charges (26 atoms, 243 k-points, spin-polarised): 4.0 min on 16 vCPUs (AMD EPYC)."]}}